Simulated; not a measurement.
{"formula": "AlPS4", "space_group": "P-42c", "property": "point defect", "of": {"defect": "Cl on S's site"}, "method": {"name": "HSE06 supercell at one k-point, with the atoms held where r²SCAN+rVV10 left them after a search in PBEsol, and corrected for its size", "program": "VASP 6.6.1, with our DFT code for the band gap and the permittivities, and pydefect 0.10.1 for the correction", "known_error": "Twenty donors' levels were 0.13 eV from measured ones on average, but the eight deeper than 0.1 eV were 0.3 off and the worst 1.2."}, "notes": ["Charges from +1 to −1 were calculated, in a supercell of 48 atoms whose images lie 11.4 Å apart. There, at one mean-value k-point, away from Γ, VASP relaxed ten defect structures with PBEsol, and then, with r²SCAN+rVV10, the best at each charge that the defect held. A relaxation stops, often at its first step in the second functional, once it is predicted to gain under 4 meV more in the first or 8 meV in the second, and that gain is counted. One that runs out of steps may have up to 50 meV left. The size correction (after Kumagai and Oba) uses a static permittivity of 4.8 to 5.8 by axis.", "Only the nearest neighbours are listed, so longer bonds may be left out.", "The remaining notes are on the crystal's structure and ground state.", "The gap in r²SCAN+rVV10 is typically 20 to 30% too narrow, by our tests."], "caution": "Some of these results are doubtful; see the notes after them.", "structure": {"cell": {"a": 5.678, "c": 8.967}, "sites": [["Al", "2a", 0, 0, 0.25], ["P", "2b", 0.5, 0, 0.25], ["S", "8n", 0.2042, 0.2764, 0.6235]], "relaxed_in": "r²SCAN+rVV10", "starting_structure": "a calculated one from the Materials Project"}, "values": {"host_band_gap_eV": 3.73, "stable_charges": [1, 0, -1], "transition_levels": [{"charges": "+1/0", "above_valence_band_eV": 1.2, "below_conduction_band_eV": 2.52}, {"charges": "0/-1", "above_valence_band_eV": 1.96, "below_conduction_band_eV": 1.77}]}, "ground_state": {"method": "r²SCAN+rVV10", "program": "our DFT code", "energy_above_hull_meV_per_atom": 0, "magnetic_order": "none"}, "notes_on_the_results": {"notes": ["VASP then ran HSE06 on three of the defect's structures and on the perfect cell, with the atoms held. Those are the states that were stable in r²SCAN or might become so, and the hybrid hasn't tested any other charge. The valence-band top is the perfect cell's highest level, moved by r²SCAN's step from its k-point to the true top, and the gap of 3.7 eV is HSE06's by our DFT code.", "As the Fermi level rises through the gap, the defect's charge goes from +1 to 0, then −1. (+1/0) lies 1.20 eV above the valence-band top and 2.52 eV below the conduction-band bottom. (0/−1) lies 1.96 eV above the valence-band top and 1.77 eV below the conduction-band bottom.", "Counting from the valence-band top, the study from r²SCAN+rVV10's energies, in the same gap, has (+1/0) at 1.10 eV; (0/−1) at 2.01 eV.", "At a charge of +1, it has 1 P at 2.24 Å and 1 Al at 2.30 Å, where S had 1 P at 2.06 Å and 1 Al at 2.26 Å. At a charge of 0, with one unpaired electron and 61% of the atoms' spin on one P and one S, it has 1 Al at 2.13 Å, where S had 1 P at 2.06 Å and 1 Al at 2.26 Å (of which 1 P is now 2.94 Å away), and lies 0.8 Å off the site. At a charge of −1, it has 1 Al at 2.13 Å, where S had 1 P at 2.06 Å and 1 Al at 2.26 Å (of which 1 P is now 3.11 Å away), and lies 1.2 Å off the site.", "HSE06 often makes so wide a gap too narrow, by a few tenths of an eV or, in the widest, by over 2 eV, so levels may lie further from one edge or both than is given, and one just inside the true gap may be missed."]}, "run_times": {"this_property": ["Our DFT code, r²SCAN single point, 2 runs (12 atoms): 7 s (36 k-points) and 13 s (150 k-points) on 4 vCPUs (AMD EPYC).", "Our DFT code, r²SCAN single point with band energies, 4 runs (12 atoms): from 8 s (64 k-points, bands at 4 k-points) to 15 s (36 k-points, bands at 44 k-points) on 4 vCPUs (AMD EPYC), summing to 43 s.", "Our DFT code, HSE06 single point with band energies (12 atoms, 32 k-points, bands at 2 k-points): 41 s on 16 vCPUs (AMD EPYC).", "Our DFT code, r²SCAN DFPT Γ-point phonons, permittivity and Born charges with their ground state (12 atoms, 36 k-points, further k-points of its own for the field's response): 16 s on 16 vCPUs (AMD EPYC).", "pydefect, finite-size charge corrections, 11 runs: 2 to 3 s each on 4 vCPUs, summing to 29 s.", "Its runs, timed or not, include those on the perfect crystal, and the semilocal search for the defect's structures."]}}